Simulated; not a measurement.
{"guest": "S", "face": "C54-TiSi₂(111)", "about": "S in place of Si, from the face inwards. That bears on whether it gathers at the face of a growing film of TiSi2, or is buried in it. The face was cut from the crystal with a = 4.81, b = 8.27, c = 8.54 Å, with Si outermost.", "method": "Plane-wave PAW DFT in VASP 6.6.1, with its usual datasets at 450 eV. rev-vdW-DF2 made the structures, from the proposals of the learned potential PET-MAD. RPBE, BEEF-vdW and r²SCAN+rVV10 are single points on those, with all lengths scaled to each one's own lattice. The face is an ideal one, in a small cell with no other defect, and energies are electronic unless they say otherwise. The slab is Ti18Si36, 10.6 Å thick with its lowest 15 atoms held, in a cell of 0.68 nm² by 24.4 Å. Its k-mesh is 3×2 shifted for structures and 5×4 shifted for energies, which are extrapolated from a Gaussian smearing of 0.2 eV, and have a dipole correction. The slab's runs have no spin, and each state was tested for a magnet from one start in rev-vdW-DF2. As the clean slab relaxed, an atom moved by 1.07 Å from the ideal cut. Against rev-vdW-DF2's, lengths are +0.7% in RPBE, -0.1% in BEEF-vdW, -0.4% in r²SCAN+rVV10. The guest is counted from H2S less H2, in the gas, and the atom that it replaces from solid Si, which needn't be in equilibrium with this compound.", "search": "One Si atom was replaced in each of 4 of its planes. At each site, PET-MAD relaxed 32 starts up to 1.5 Å off the site, and DFT the lowest one or two that stayed within 2.4 Å of it and left the other atoms on theirs. Any structure in which whole planes of the film had slid was set aside, even if lower, since these values are for the unfaulted film. The guest may be lower between the atoms, on top of the face, or where a neighbour has filled the site, none of which is sought here, and nor is any barrier.", "known_errors": ["Our check against measurements, mostly quoted ones, had only lone atoms in pure metals, with no halogen and only two on a lattice site. It added the interstitials' zero-point energies. For the deepest H's energy against the enthalpy of solution in the bulk, in 14 cases (H), rev-vdW-DF2 was off by a mean 0.11 eV (24% of their mean size), and by 21% in the changes between them, which met our mark. The first figure is 42% in RPBE, 52% in BEEF-vdW and 23% in r²SCAN+rVV10. For the face's state against the deepest, beside the enthalpy of segregation, in 15 cases (C, S, Si and H), rev-vdW-DF2 was off by a mean 0.29 eV (23% of their mean size), and by 56% in the changes between them, which missed our mark. The first figure is 25% in RPBE, 25% in BEEF-vdW and 30% in r²SCAN+rVV10. Those on a lattice site were off by 0.70 eV (50%) and 0.75 eV (79%), against measurements that we had marked beforehand as weak.", "In random samples, the differences between a case's states and tops moved by a mean 0.01 eV (1% of their mean size) and at most 0.10 eV, in 174 cases, with two more k-points each way in rev-vdW-DF2. Lone atoms' formation energies then moved by a mean 0.01 eV (1% of their mean size) and at most 0.14 eV, in 171 cases. The Bader charges' grid wasn't tested.", "Our DFT code, a second code with its own datasets, differed on the energies between states and tops by a mean 0.02 eV (1% of their mean size) and at most 0.14 eV, in 122 cases, and in r²SCAN+rVV10 by a mean 0.02 eV (1% of their mean size) and at most 0.15 eV, in 122 cases. It didn't repeat the formation energies.", "On lattice sites, a larger slab moved those differences in rev-vdW-DF2 by a mean 0.11 eV (13% of their mean size) and at most 0.53 eV, in 18 cases, and the formation energies by a mean 0.09 eV (5% of their mean size) and at most 0.59 eV, in 20 cases.", "Between the atoms, a larger slab moved those differences in rev-vdW-DF2 by a mean 0.08 eV (4% of their mean size) and at most 0.37 eV, in 9 cases, and the formation energies by a mean 0.05 eV (4% of their mean size) and at most 0.20 eV, in 9 cases.", "With three times the starts, on the same potential, 1 of 119 states and 1 of 15 tops were new or over 0.05 eV lower."], "sites": [{"site_under_the_outermost_atoms_Å": 0.0, "the_guest_lies": "in the site", "formation_energy_eV": {"rev-vdW-DF2": -1.41, "RPBE": -0.89, "BEEF-vdW": -1.24, "r²SCAN+rVV10": -1.33, "range": "0.52 eV, 43% of their mean size", "signs": "agree"}, "energy_over_that_at_4.4_Å_eV": {"rev-vdW-DF2": -1.27, "RPBE": -1.49, "BEEF-vdW": -1.5, "r²SCAN+rVV10": -1.41, "range": "0.23 eV, 16% of their mean size", "signs": "agree"}, "in_rev-vdW-DF2": {"move_off_the_site_Å": 0.79, "height_over_the_clean_face's_outermost_atoms_Å": 0.19, "nearest_neighbours_Å": {"Ti": [2.45, 2.49, 2.58], "Si": [2.67]}, "bader_charge_e": -0.97, "largest_move_of_a_film_atom_Å": 0.24, "it_and_its_neighbours_Å": "S 0.00 0.00 0.19; Ti 1.92 -1.06 -0.90; Ti -1.02 -1.19 -1.74; Ti -1.60 1.70 -0.91; Si 0.61 0.81 -2.28"}}, {"site_under_the_outermost_atoms_Å": 0.6, "the_guest_lies": "in the site", "formation_energy_eV": {"rev-vdW-DF2": -1.33, "RPBE": -0.73, "BEEF-vdW": -1.09, "r²SCAN+rVV10": -1.22, "range": "0.60 eV, 55% of their mean size", "signs": "agree"}, "energy_over_that_at_4.4_Å_eV": {"rev-vdW-DF2": -1.19, "RPBE": -1.32, "BEEF-vdW": -1.35, "r²SCAN+rVV10": -1.3, "range": "0.16 eV, 12% of their mean size", "signs": "agree"}, "in_rev-vdW-DF2": {"move_off_the_site_Å": 0.47, "height_over_the_clean_face's_outermost_atoms_Å": -0.31, "nearest_neighbours_Å": {"Ti": [2.35, 2.49, 2.51], "Si": [2.84]}, "bader_charge_e": -1.02, "largest_move_of_a_film_atom_Å": 0.25, "it_and_its_neighbours_Å": "S 0.00 0.00 -0.31; Ti 1.66 1.53 -0.97; Ti -2.01 -1.33 -0.93; Ti -1.38 1.51 -1.77; Si -0.09 -2.82 -0.03"}}, {"site_under_the_outermost_atoms_Å": 3.1, "the_guest_lies": "in the site", "formation_energy_eV": {"rev-vdW-DF2": -0.14, "RPBE": 0.61, "BEEF-vdW": 0.27, "r²SCAN+rVV10": 0.1, "range": "0.75 eV, 268% of their mean size", "signs": "differ"}, "energy_over_that_at_4.4_Å_eV": {"rev-vdW-DF2": -0.01, "RPBE": 0.02, "BEEF-vdW": 0.01, "r²SCAN+rVV10": 0.02, "range": "0.03 eV, of values near zero", "signs": "too near zero to tell"}, "in_rev-vdW-DF2": {"move_off_the_site_Å": 0.07, "height_over_the_clean_face's_outermost_atoms_Å": -3.18, "nearest_neighbours_Å": {"Ti": [2.44, 2.47, 2.64, 2.75, 2.81], "Si": [2.58, 2.68, 2.71, 2.92, 2.94]}, "bader_charge_e": -1.08, "largest_move_of_a_film_atom_Å": 0.17, "it_and_its_neighbours_Å": "S 0.00 0.00 -3.18; Ti 0.86 0.96 -1.11; Ti -0.03 -1.99 -4.64; Si -2.33 -1.10 -3.39; Ti 0.80 0.86 -5.55; Si 1.74 2.02 -3.44; Si -1.47 1.90 -4.42; Ti -2.18 0.97 -1.82; Ti 1.50 -1.95 -1.83; Si 2.38 -1.14 -4.42; Si -0.73 -0.90 -0.48"}}, {"site_under_the_outermost_atoms_Å": 4.4, "the_guest_lies": "in the site", "formation_energy_eV": {"rev-vdW-DF2": -0.14, "RPBE": 0.59, "BEEF-vdW": 0.26, "r²SCAN+rVV10": 0.08, "range": "0.73 eV, 273% of their mean size", "signs": "differ"}, "in_rev-vdW-DF2": {"move_off_the_site_Å": 0.04, "height_over_the_clean_face's_outermost_atoms_Å": -4.38, "nearest_neighbours_Å": {"Ti": [2.48, 2.51, 2.65, 2.72, 2.76], "Si": [2.59, 2.6, 2.77, 2.91, 2.94]}, "bader_charge_e": -1.08, "largest_move_of_a_film_atom_Å": 0.16, "it_and_its_neighbours_Å": "S 0.00 0.00 -4.38; Ti -2.30 -0.88 -4.67; Ti 1.49 2.00 -4.69; Si 0.82 1.21 -2.25; Si -0.11 -2.00 -6.03; Ti 2.17 -0.94 -5.57; Ti -1.48 1.95 -5.56; Ti -0.76 -0.83 -1.86; Si 1.50 -1.92 -3.07; Si 0.74 1.07 -6.98; Si -2.37 1.17 -3.09"}}], "run_times": ["rev-vdW-DF2 single points on a crystal at several volumes in VASP, 2 runs (2 to 6 atoms): 395 to 784 s each on 16 vCPUs (AMD EPYC).", "RPBE single points on a crystal at several volumes in VASP, 2 runs (2 to 6 atoms): 23 to 281 s each on 16 vCPUs (AMD EPYC).", "BEEF-vdW single points on a crystal at several volumes in VASP, 2 runs (2 to 6 atoms): 395 to 917 s each on 16 vCPUs (AMD EPYC).", "r²SCAN+rVV10 single points on a crystal at several volumes in VASP, 2 runs (2 to 6 atoms): 367 to 1,004 s each on 16 vCPUs (AMD EPYC).", "a search with the learned potential PET-MAD, 5 runs (54 atoms): 41 to 59 s each on 16 vCPUs (AMD EPYC, Intel Xeon).", "rev-vdW-DF2 relaxation of a slab in VASP, with the learned potential PET-MAD choosing the steps, 7 runs (54 atoms): 352 to 732 s each on 16 vCPUs (AMD EPYC, Intel Xeon).", "rev-vdW-DF2 single point on a slab in VASP, with Bader's charges by critic2, 5 runs (54 atoms): 458 to 860 s each on 16 vCPUs (AMD EPYC, Intel Xeon).", "RPBE, BEEF-vdW and r²SCAN+rVV10 single points on a slab in VASP, 5 runs (54 atoms): 1,650 to 3,431 s each on 16 vCPUs (AMD EPYC, Intel Xeon).", "rev-vdW-DF2 test for spin in VASP, 5 runs (54 atoms): 670 to 2,725 s each on 16 vCPUs (AMD EPYC).", "rev-vdW-DF2 relaxation of a molecule, and its single points in four functionals, in VASP, 2 runs (2 to 3 atoms): 132 to 206 s each on 16 vCPUs (AMD EPYC)."]}